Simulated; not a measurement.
{"formula": "TlAsS2", "space_group": "P2_1/c", "property": "effective masses", "method": {"name": "r²SCAN+rVV10 without spin–orbit coupling or phonons, as the bare bands' conductivity masses, averaged over each edge's carriers at 300 K", "program": "The DFT code and BoltzTraP2 26.3.1", "known_error": "In our tests against HSE06 with spin–orbit coupling, r²SCAN's mean masses were 8% off for the electrons of 12 semiconductors and 13% off for the holes of nine, which were mostly too light."}, "notes": ["A carrier's mass is the harmonic mean over directions.", "The distance to the next band is the least at one k-point, among the states within 0.1 eV of the edge.", "Spin–orbit coupling on its heavy atoms can change the masses markedly.", "Coordinates of k are in the reciprocal axes of the conventional cell.", "The remaining notes are on the crystal's structure and ground state.", "The gap in r²SCAN+rVV10 is typically 20 to 30% too narrow, by our tests."], "caution": "The crystal's structure or ground state is in some doubt; see the notes after the results.", "structure": {"cell": {"a": 6.097, "b": 11.36, "c": 12.3, "beta": 104.65}, "sites": [["Tl", "4e", 0.165, 0.1864, 0.0539], ["Tl", "4e", 0.2677, 0.5572, 0.8992], ["As", "4e", 0.2244, 0.6648, 0.1941], ["As", "4e", 0.4635, 0.0886, 0.8632], ["S", "4e", 0.1874, 0.5577, 0.6497], ["S", "4e", 0.2679, 0.0388, 0.681], ["S", "4e", 0.2788, 0.6851, 0.3754], ["S", "4e", 0.421, 0.2109, 0.3319]], "relaxed_in": "r²SCAN+rVV10", "starting_structure": "a measured one from the Crystallography Open Database"}, "values": {"electron_mass_mₑ": 0.64, "electron_masses_by_direction_mₑ": {"at 6° from the normal to the ab plane": 0.28, "at 6° from a": 1.3, "along b": 2.7}, "electron_density_of_states_mass_mₑ": 0.98, "effective_density_of_conduction_states_at_300_K_per_cm3": 2.4e+19, "conduction_bottom_at": "Γ", "distance_to_the_next_conduction_band_eV": 0.0, "hole_mass_mₑ": 1.5, "hole_masses_by_direction_mₑ": {"at 13° from a": 0.73, "at 13° from the normal to the ab plane": 3.3, "along b": 3.5}, "hole_density_of_states_mass_mₑ": 2.7, "effective_density_of_valence_states_at_300_K_per_cm3": 1.1e+20, "valence_top_at": "near k = (0.42, 0.04, −0.42)", "distance_to_the_next_valence_band_eV": 0.0}, "ground_state": {"method": "r²SCAN+rVV10", "program": "dft", "energy_above_hull_meV_per_atom": 0, "magnetic_order": "none"}, "notes_on_the_results": {"notes": ["The remaining notes are on the crystal's structure and ground state.", "Learned potentials relaxed some other structures of this formula and put them higher, and DFT didn't calculate them, so one may still be lower."]}, "run_times": {"this_property": ["r²SCAN+rVV10 single point with band energies, 7 runs (32 atoms, 12 k-points): from 12 s (bands at 1 k-point) to 2.3 min (bands at 260 k-points) on 16 vCPUs, summing to 9.0 min.", "BoltzTraP2, band interpolation and Boltzmann transport (32 atoms, 11 bands, 692 irreducible k-points): 12 s on 4 vCPUs (Intel Xeon).", "Together these used 2.4 vCPU-hours."]}}